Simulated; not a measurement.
{"formula": "NaClO3", "space_group": "P2_13", "property": "relaxed structure and ground state", "method": {"name": "r²SCAN0", "program": "dft", "in_general": "The crystal is relaxed with density functional theory in a plane-wave PAW code, using r²SCAN0, a hybrid of r²SCAN with a quarter of exact exchange, with spin. DFT starts from a learned potential's guess (PET-MAD or PET-OMat) where that lies near the starting structure, and from the starting structure too where the guess goes far. A few collinear magnetic orders are tried wherever a moment survives, and the relaxation keeps the starting symmetry unless such an order lowers it. All this is at 0 K, for perfectly ordered crystals, without zero-point energy, spin–orbit coupling, a Hubbard U or long-range dispersion forces. Here r²SCAN relaxes each crystal first and searches its magnetic orders. r²SCAN0 then relaxes it again on a coarser k-mesh, and its energy is corrected to the usual mesh by the change that r²SCAN shows between the two. In HSE06, where we tested it, that leaves an error of about 2 meV per atom in an insulator, and up to 20 in a metal. Where both functionals give a crystal no moments and a gap of over 0.15 eV, and r²SCAN shows that the coarser mesh displaces its structure, that is corrected in the same way."}, "values": {"volume_Å3_per_atom": 13.72, "density_g_per_cm3": 2.58, "formation_energy_eV_per_atom": -0.685, "band_gap_eV": 8.84, "least_direct_gap_eV": 8.84, "magnetic_order": "none"}, "structure": {"cell": {"a": 6.499}, "sites": [["Na", "4a", 0.0705, 0.0705, 0.0705], ["Cl", "4a", 0.4144, 0.4144, 0.4144], ["O", "12b", -0.0013, 0.199, 0.4084]], "relaxed_in": "r²SCAN0", "starting_structure": "a measured one from the Crystallography Open Database", "before_relaxation": {"space_group": "P2_13", "cell": {"a": 6.57}, "sites": [["Na", "4a", 0.064, 0.064, 0.064], ["Cl", "4a", 0.417, 0.417, 0.417], ["O", "12b", 0, 0.197, 0.408]]}}, "measured": ["Measured at an unlisted temperature: a = 6.570 Å (Zeitschrift für Kristallographie 71, 517, 1929; COD 1010216). Cells that old were often given in kX units, and so may be 0.2% too short. The relaxed volume is 3.2% smaller. In the measured cell, the relaxed fractional coordinates put every atom within 0.08 Å of its measured place."], "notes_on_the_results": {"notes": ["Relaxed NaClO₃: space group P2_13, 20 atoms in the primitive cell, 13.72 Å³ per atom, 2.58 g/cm³", "Neighbours: Na has 6 O (3 at 2.40 and 3 at 2.46 Å) [NaO₆ octahedron, angles 83 to 105°]. Cl has 3 O at 1.47 Å. O has 1 Cl at 1.47 Å and 2 Na at 2.40 and 2.46 Å.", "Formation energy: −0.685 eV per atom, from bcc Na (space group Im-3m), Cl₂ molecules and O₂ molecules.", "Magnetism: no moments.", "r²SCAN had relaxed the crystal to 13.98 Å³ per atom.", "Band gap (r²SCAN0): 8.84 eV, direct, at a point near k = (0.4, 0, 0). On this structure r²SCAN's gap is 6.45 eV, and direct. Here k is in the reciprocal axes of the conventional cell."]}, "run_times": {"this_calculation": ["r²SCAN single point, 4 runs (20 atoms): from 3 s (3×3×3 k-mesh) to 16 s (32 k-points, spin-polarised) on 4 vCPUs (AMD EPYC), summing to 32 s.", "r²SCAN relaxation (20 atoms, 32 k-points, 5 steps): 20 s on 4 vCPUs (AMD EPYC).", "r²SCAN0 relaxation (20 atoms, 3×3×3 k-mesh, 5 steps): 59 s on 16 vCPUs (AMD EPYC).", "r²SCAN single point with band energies, 3 runs (20 atoms, 32 k-points): from 6 s (bands at 7 k-points) to 15 s (bands at 33 k-points) on 4 vCPUs (AMD EPYC), summing to 29 s.", "r²SCAN0 single point with band energies (20 atoms, 3×3×3 k-mesh, bands at 3 k-points): 25 s on 16 vCPUs (AMD EPYC).", "Together these used 28 vCPU-minutes."]}}